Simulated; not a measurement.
{"formula": "Ni3AgSb8", "space_group": "R-3", "property": "optical response and colour of a metal", "method": {"name": "r²SCAN", "program": "dft", "known_error": "In our tests on 21 metals, its reflectance near 633 nm missed the measured one by 4 percentage points in the median, but by 19 to 28 in copper, TiN and AuAl₂, and in an earlier test by 38 in VN."}, "notes": ["The spectrum is that of independent particles, without local fields or spin–orbit coupling. The free electrons' damping isn't calculated, but taken as 0.1 eV. The transitions between bands are smeared by 0.1 eV, and their lifetimes, which would smooth peaks and dips, are left out.", "A reflectance is a flat surface's at normal incidence, and the colour is that of its mirror reflection in daylight. They and ε are means over polarisations. The film is free-standing and has that mean ε, and the sunlight is AM1.5G. The sphere is far smaller than the wavelength, and a value for a range is a mean over photon energy.", "The lowest plasmon is taken as the first energy at which ε₁ rises through zero with an ε₂ under 2, or under 5 if that zero is sharp. The strongest peak of energy loss can lie far higher. Over 8 eV ε₁ often grazes zero, so the plasmon can be many eV wide, and another zero could have counted. Its energy hasn't been tested against measurement."], "values": {"unscreened_plasma_energy_of_free_electrons_eV": 3.24, "polarisation_of_plasmon_and_onset": "none, as they are those of the mean ε", "lowest_plasmon_eV": 16.36, "interband_onset_eV": null, "reflectance_percent": {"450 nm": 64, "550 nm": 67, "633 nm": 66, "650 nm": 65}, "permittivity_at_633_nm": {"ε1": -4.2, "ε2": 38}, "interband_ε2": {"0.5 eV": 73, "0.75 eV": 55, "1 eV": 50, "1.25 eV": 50, "1.5 eV": 42, "2 eV": 38, "3 eV": 19, "5 eV": 5.1}, "plasmonic_quality_−ε1/ε2_at_633_nm": 0.11, "colour_CIELAB": {"L*": 85, "a*": -1, "b*": 2, "C*": 2}, "sunlight_absorbed_by_an_opaque_piece_percent": 34, "daylight_through_a_10_nm_film_percent": 12, "width_of_hyperbolic_range_eV": 0.0, "absorption_of_a_small_sphere_in_water_um2_per_um3": {"400 to 700 nm": 9.8, "700 to 1350 nm": 3.1}, "mean_interband_ε2_from_800_to_2500_nm": 52}, "structure": {"cell": {"a": 9.067, "c": 10.994}, "sites": [["Ni", "9d", 0.5, 0, 0.5], ["Ag", "3b", 0, 0, 0.5], ["Sb", "6c", 0, 0, 0.1313], ["Sb", "18f", 0.0072, 0.2697, 0.6301]], "relaxed_in": "r²SCAN", "starting_structure": "a calculated one, made by putting other elements into a structure from the Materials Project or the Crystallography Open Database and relaxing it with the learned potential PET-OMat"}, "ground_state": {"method": "r²SCAN", "program": "dft", "energy_above_hull_meV_per_atom": 68, "magnetic_order": "none"}, "notes_on_the_results": {"notes": ["The free electrons' plasma energy is 3.24 eV (3.2 across c and 3.3 along c). The mean ε₁ first rises through zero at 0.61 eV, but with an ε₂ of 67 that is too damped to count as a plasmon. The lowest zero that is sharp, or has little loss, is the plasmon at 16.36 eV.", "The mean ε₂ of the transitions between bands is already over 1 at 0.3 eV, the lowest energy that is looked at, so no onset is given. A clear window, in which it stays under 1 just above the plasmon, is looked for only where the plasmon lies under 5 eV.", "The absorption of a small sphere of it in water has no strong, clear peak between 0.5 and 5 eV, but rises to 100 μm² per μm³ by 5 eV. The sphere's plasmon needs ε₁ near −3.5 and a small ε₂.", "From 1.48 eV to 1.90 eV, ε₁ is negative for one polarisation and positive for another. But to count as hyperbolic it has to be larger in size than ε₂ in both, and no such range is 0.05 eV wide. Within that stretch it comes nearest at 1.66 eV, where ε is 4.5 + 39i across c and −5.4 + 44i along c."]}, "run_times": {"this_property": ["r²SCAN single point with independent-particle optics (12 atoms, 250 k-points, 188 bands, k·p interpolation between the k-points): 2.7 min on 4 vCPUs (AMD EPYC)."]}}